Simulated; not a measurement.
{"series": "on bare monoclinic HfO₂(-111): MF₆ dissociates at its bond to F", "what_changes": "the central atom M", "about": "These values are gathered from the members' own records, and the series may have further members that aren't given here. A pair of members is compared in the methods that have both. The methods disagree on it if two put it in opposite orders, each by more than any stated margin, and it's otherwise too close to tell if one is within that margin. Signs are counted likewise. A percentage is null where the mean size is within the margin. Agreement between methods doesn't show that they're right.", "quantities": [{"quantity": "the adsorption energy, in eV", "methods_and_checks": ["Plane-wave PAW DFT on slabs in the DFT code, with no zero-point terms. A learned potential proposed the structures, r²SCAN+rVV10 converged them, and any other method is a single point on those. This sort of step missed our check against measurements. Against 2 measured activation energies of water's and methanol's sticking on Si(001), with zero-point terms added, r²SCAN+rVV10 was off by 0.45 eV on average (123% of their mean size), and too low in each. On the same structures the error was 0.27 eV (74%) in HSE06-D3(BJ), 0.33 eV (92%) in rev-vdW-DF2, 0.15 eV (40%) in RPBE. An apparent activation energy of sticking is only a rough measure of the saddle's energy from the gas. No precursor was checked. RPBE has no dispersion term, so can put a state that dispersion binds, as it does a large adsorbed molecule, far too high. The methods' agreement is therefore also counted without it."], "members": [{"member": "Mo", "note": "Its own record lists a doubt. Its path starts with one bond already parted, for which no saddle was located. A deeper minimum, in which a bond had already parted, isn't counted. Its barrier is out of a deeper well, in which a bond has already changed.", "r²SCAN+rVV10": -2.73, "HSE06-D3(BJ)": -2.64, "rev-vdW-DF2": -2.12, "RPBE": -0.76, "ωB97M-V": -2.76}, {"member": "W", "r²SCAN+rVV10": -2.7, "HSE06-D3(BJ)": -2.67, "rev-vdW-DF2": -2.11, "RPBE": -0.79, "ωB97M-V": -2.78}], "agreement": {"margin": 0.03, "all methods but RPBE": {"on_each_member's_sign": {"agree": 2, "disagree": 0}, "on_each_pair's_order": {"agree": 0, "disagree": 0, "too_close_to_tell": 1}}, "all methods": {"on_each_member's_sign": {"agree": 2, "disagree": 0}, "on_each_pair's_order": {"agree": 0, "disagree": 0, "too_close_to_tell": 1}}, "HSE06-D3(BJ) against r²SCAN+rVV10": {"on_each_member's_sign": {"agree": 2, "disagree": 0}, "on_each_pair's_order": {"agree": 0, "disagree": 0, "too_close_to_tell": 1}, "mean_difference": 0.06, "mean_absolute_difference_as_percent_of_the_mean_size": 2.2, "mean_absolute_difference_in_changes_between_members_as_percent_of_their_mean_size": null}, "rev-vdW-DF2 against r²SCAN+rVV10": {"on_each_member's_sign": {"agree": 2, "disagree": 0}, "on_each_pair's_order": {"agree": 0, "disagree": 0, "too_close_to_tell": 1}, "mean_difference": 0.6, "mean_absolute_difference_as_percent_of_the_mean_size": 22.1, "mean_absolute_difference_in_changes_between_members_as_percent_of_their_mean_size": null}, "ωB97M-V against r²SCAN+rVV10": {"on_each_member's_sign": {"agree": 2, "disagree": 0}, "on_each_pair's_order": {"agree": 0, "disagree": 0, "too_close_to_tell": 1}, "mean_difference": -0.055, "mean_absolute_difference_as_percent_of_the_mean_size": 2.0, "mean_absolute_difference_in_changes_between_members_as_percent_of_their_mean_size": null}, "RPBE against r²SCAN+rVV10": {"on_each_member's_sign": {"agree": 2, "disagree": 0}, "on_each_pair's_order": {"agree": 0, "disagree": 0, "too_close_to_tell": 1}, "mean_difference": 1.94, "mean_absolute_difference_as_percent_of_the_mean_size": 71.5, "mean_absolute_difference_in_changes_between_members_as_percent_of_their_mean_size": null}}}]}